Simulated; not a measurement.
{"property": "core-level binding energies and their shifts (XPS)", "surface": "fluorinated anatase TiO₂(101), with 5.2 terminal F and 5.2 bridging F per nm²", "species": "pyridine (pyridine), adsorbed whole. Its N is bonded to 1 Ti of the surface.", "structure_from": "r²SCAN+rVV10 in our DFT code relaxed it, after a search with a learned potential. It's the lowest structure found in which the adsorbate stays whole, and its reactions, which may lead lower, weren't searched for. In that functional it lies at -0.83 eV from the clean slab and the free adsorbate.", "series": ["Core levels after adsorption of pyridine on fluorinated crystalline oxides, changing the oxide"], "slab": "The slab was cut from the bulk crystal, with 4 corrugated layers, of which the lowest is held. Some of the top layer's O were each exchanged for two F, at places that were sought with the learned potential PET-MAD and ranked in r²SCAN+rVV10. Its back has the same ending, which is held too. Here its cell has 24 F, 48 Ti, 84 O, 5 C, N and 5 H in all, on 1.16 nm², which makes 0.86 of the added species per nm².", "definition": "A binding energy is the energy that takes one electron out of that atom's core shell, with the other electrons relaxed and the nuclei held, as in the main line of an X-ray photoelectron spectrum (XPS). It counts from the clean face's vacuum level, with the substrate's own lines held where they are on the clean face, as spectra are aligned in practice. A measured spectrum counts from the sample's Fermi level, and so lies several eV lower, so it's the distances between the lines here, the substrate's included, that compare with one. A shift is this line less the other, so that a positive one is a higher binding energy. Its initial-state part is the change in the depth of the shell's Kohn–Sham level without a hole, and its final-state part is the rest, which is negative where the hole is better screened. Satellites, multiplets and vibrations are left out.", "method": "Plane-wave PAW DFT in VASP 6.6.1, in r²SCAN, HSE06 and PBEsol, all on that one structure, with a cutoff of 450 eV, real-space projectors, Gaussian smearing of 0.05 eV, the Γ point, and the Coulomb kernel cut off across the vacuum. The PAW files are F, Ti_sv, O, C, N_GW and H. Each energy is the difference of two self-consistent total energies, with and without the hole (ΔSCF). The hole is spherical and has no spin, and the rest of the core is frozen. The runs have no spin. The electron leaves the slab. Our own classical correction turns the thin slab, with a hole in every cell, into a thick solid with one hole. It treats the hole as a charge in a layered dielectric (after Komsa and Pasquarello, Phys. Rev. Lett. 110, 095505, 2013), whose permittivity is the slab's own answer to a field in r²SCAN. With a hole the bands' fillings are held, with few or no empty bands, so VASP's warnings of too few bands and of their order are expected. The energy is minimised until a step gains under 3 meV, or for at most 16 steps (twice, if those still gain over 30), in PBEsol from the ground state's orbitals, and then in each other functional from the last one's. That aims at the state which grows out of the ground state, though where the hole pulls an empty level down, electrons can drift into it. Charges are Bader's, from critic2, and count the hole's own. They're only a rough guide to a shift, since a hole makes its atom's basin swell, and the border between two atoms of one element moves easily. So a species' gain of Bader electrons overstates what the hole draws from the slab, most of all where its atom is bonded to the surface. A bond here is a distance within about 0.4 Å of the sum of two covalent radii.", "scale": "The calculation gives only differences, so each functional is made to match one measured line of each element, which no shift depends on: N 1s at 405.52 eV in NH3 gas (as given by Jana and Herbert, 2023); C 1s at 290.84 eV in CH4 gas (as given by Wang and Chong, 2025); Ti 2p3/2 at 453.8 eV from the Fermi level in titanium (as given by the X-Ray Data Booklet), with HSE06 made to match r²SCAN on TiCl4 gas instead; O 1s at 539.9 eV in H2O gas (as given by Ozaki et al., 2016). ", "known_errors": "Our lab check was on OH, water and small molecules on oxides, half of them on TiO₂. r²SCAN missed 14 measured shifts between two lines of one element in one sample by 0.30 eV on average, or 11% of their mean size (HSE06 by 0.31 eV and PBEsol by 0.29 eV), and by 1.1 at most, and had the right sign in 14 of the 14 of 0.2 eV or more. It missed 4 distances between lines of unlike elements by 0.34 eV on average, or 0.16% (HSE06 by 0.26 eV and PBEsol by 0.53 eV), and by 0.5 at most. That met our own marks. It had no case like this one, with such a species on this sort of substrate, so these values' errors may be larger. A transition metal's own line in a compound is less sure: r²SCAN missed 6 measured shifts of Ti, Cr, Fe and Co between gases by 0.45 eV on average, or 18% (HSE06 by 0.30 eV). The scale of Ti is set in a metallic crystal, and carries over to other materials less well. On such scales r²SCAN's binding energies of gases were off from measurements by -0.1 to +0.1 eV for Sn, -1.2 to -0.3 eV for Ti, -1.1 to -0.3 eV for Cr, +0.3 to +0.4 eV for Fe and +0.2 to +0.9 eV for Co (at most 0.3%), and no other element was tested. A distance between such a line and another element's has that error too, and shifts between like compounds should be surer. On the molecules by which we chose the PAW files, r²SCAN's shifts differed on average from those of all-electron PySCF, whose whole core relaxes, by 0.04 eV for N (1%; 8 molecules; 0.02 eV in the final-state part alone), 0.05 eV for C (1%; 10 molecules; 0.03 eV in the final-state part alone), 0.09 eV for Ti (3%; 3 molecules; 0.10 eV in the final-state part alone) and 0.03 eV for O (2%; 8 molecules; 0.05 eV in the final-state part alone). In tests on a few insulators and semiconductors, a line moved by 0.03 eV on average and 0.16 at most with the holes twice as far apart, at the same coverage (21 holes, in PBEsol); by 0.03 eV on average and 0.10 at most with a thicker slab (9 holes, in PBEsol); by 0.01 eV on average and 0.08 at most with a finer k-mesh (15 holes, in PBEsol); by 0.03 eV on average and 0.13 at most with a cutoff of 600 eV and exact projectors (9 holes, in r²SCAN). Between our thin slabs of one compound, the distance of the substrate's own lines from each other varies by up to about 0.4 eV (0.7 in SrTiO₃). No shift of a surface species from a free molecule was checked against measurements, and such a one also has the error of the face's vacuum level. The lines are for this coverage, and include the field of the species in the other cells. In three PBEsol tests outside metals, a quarter of the coverage moved a line by 0.14 to 0.37 eV, or 14 to 27% of the species' change to the vacuum level. A line also depends on its structure: bonds 0.02 Å shorter moved one molecule's Hf 4f by 0.22 eV.", "substrate": {"about": "Its own lines are of a hole on one atom near the clean slab's middle, which is only 8 Å under its outermost atoms, moved by their initial-state shifts to the mean of that element's atoms there.", "binding_energy_eV": {"Ti 2p3/2": {"r²SCAN": 465.16, "HSE06": 465.6, "PBEsol": 464.58}, "O 1s": {"r²SCAN": 537.34, "HSE06": 537.54, "PBEsol": 537.26}}, "electronic_permittivity_in_the_slab's_middle_in_r²SCAN": 6.0, "change_of_the_vacuum_level_from_the_clean_face's_in_r²SCAN_eV": -1.53}, "lines": [{"line": "N 1s", "atom": "N1", "which_is": "N in pyridine, bonded to 2 C, and to Ti of the surface", "atoms_like_it_with_itself": 1, "bond_lengths_ang": {"C": [1.34, 1.34], "surface Ti": [2.28]}, "height_over_the_clean_face's_outermost_heavy_atom_ang": 0.6, "binding_energy_eV": {"r²SCAN": 406.04, "HSE06": 406.22, "PBEsol": 406.04}, "shifts": [{"from": "free pyridine's N bonded to 2 C", "eV": {"r²SCAN": 1.46, "HSE06": 1.61, "PBEsol": 1.35}, "initial-state_part_in_r²SCAN_eV": 3.19, "final-state_part_in_r²SCAN_eV": -1.73}], "in_r²SCAN": {"bader_charge_without_and_with_the_hole_e": [-1.33, -1.21], "species'_gain_of_bader_electrons_with_the_hole": 0.21, "correction_for_the_hole's_images_already_included_eV": 3.76}}, {"line": "C 1s", "atom": "C2", "which_is": "C in pyridine, bonded to H, N and C", "atoms_like_it_with_itself": 2, "bond_lengths_ang": {"H": [1.08], "N": [1.34], "C": [1.38]}, "height_over_the_clean_face's_outermost_heavy_atom_ang": 0.8, "binding_energy_eV": {"r²SCAN": 292.14, "HSE06": 292.29, "PBEsol": 292.06}, "shifts": [{"from": "free pyridine's C bonded to H, N and C", "eV": {"r²SCAN": 0.8, "HSE06": 0.9, "PBEsol": 0.67}, "initial-state_part_in_r²SCAN_eV": 2.21, "final-state_part_in_r²SCAN_eV": -1.41}], "in_r²SCAN": {"bader_charge_without_and_with_the_hole_e": [0.54, -0.68], "species'_gain_of_bader_electrons_with_the_hole": 0.16, "correction_for_the_hole's_images_already_included_eV": 3.8}}, {"line": "C 1s", "atom": "C3", "which_is": "C in pyridine, bonded to H and 2 C", "atoms_like_it_with_itself": 3, "bond_lengths_ang": {"H": [1.08], "C": [1.38, 1.39]}, "height_over_the_clean_face's_outermost_heavy_atom_ang": 2.6, "binding_energy_eV": {"r²SCAN": 291.52, "HSE06": 291.63, "PBEsol": 291.5}, "shifts": [{"from": "free pyridine's C bonded to H and 2 C (the one at 290.70 eV in r²SCAN, 1.39 and 1.39 Å from its heavy neighbours)", "eV": {"r²SCAN": 0.81, "HSE06": 0.89, "PBEsol": 0.69}, "initial-state_part_in_r²SCAN_eV": 2.0, "final-state_part_in_r²SCAN_eV": -1.19}], "in_r²SCAN": {"bader_charge_without_and_with_the_hole_e": [0.12, -1.21], "species'_gain_of_bader_electrons_with_the_hole": 0.14, "range_of_the_like_atoms'_initial-state_shifts_from_this_one_eV": [-0.05, 0.28], "correction_for_the_hole's_images_already_included_eV": 3.93}}, {"line": "Ti 2p3/2", "atom": "Ti4", "which_is": "surface Ti bonded to 2 F and 4 O, and to N of the species", "atoms_like_it_with_itself": 1, "bond_lengths_ang": {"F": [1.77, 1.94], "O": [1.9, 2.06, 2.08, 2.46], "species N": [2.28]}, "height_over_the_clean_face's_outermost_heavy_atom_ang": -1.3, "doubt": "Its energy was slow to settle, probably as electrons drifted into a level that the hole pulls down. So every functional's value may include some or all of that transfer, and a measured line may be split, or lie higher. ", "binding_energy_eV": {"r²SCAN": 465.69, "HSE06": 466.09, "PBEsol": 465.13}, "shifts": [{"from": "the substrate's own line", "eV": {"r²SCAN": 0.53, "HSE06": 0.49, "PBEsol": 0.55}, "initial-state_part_in_r²SCAN_eV": 0.35, "final-state_part_in_r²SCAN_eV": 0.18}], "in_r²SCAN": {"bader_charge_without_and_with_the_hole_e": [2.36, 2.13], "correction_for_the_hole's_images_already_included_eV": 3.44}}], "agreement_of_the_functionals": {"shifts_whose_sign_they_agree_on": 4, "shifts_whose_sign_they_disagree_on": 0, "their_mean_span": "0.19 eV, or 21% of the shifts' mean size"}, "clean_face's_top_atoms'_binding_energies_in_r²SCAN_eV": ["Ti bonded to 2 F and 4 O, 1.7 Å deep: 465.72", "Ti bonded to 5 O and F, 2.8 Å deep: 465.37"], "structure": {"about": "In Å, with z along the outward normal. The atoms with lines are numbered, and the rest of the species and the slab's nearest atoms follow.", "cell_ang": [[11.325, 0.0, 0.0], [0.0, 10.247, 0.0], [0.0, 0.0, 29.0]], "atoms": ["N1 0.00 0.00 0.00", "C2 -0.44 1.24 0.24", "C3 -1.09 -0.72 1.99", "Ti4 1.12 -0.60 -1.89", "C -1.55 0.56 2.23", "C -0.33 -0.97 0.87", "C -1.21 1.56 1.34", "H -2.16 0.78 3.10", "H -1.34 -1.54 2.65", "H 0.02 -1.97 0.64", "H -0.16 2.01 -0.47", "H -1.54 2.59 1.46", "F 1.72 -1.70 -0.64", "O -0.68 -0.84 -2.44", "F 1.49 1.30 -1.69", "O 3.05 -0.76 -2.59", "O 1.17 -2.30 -3.08", "F -0.70 4.24 -0.59", "O 1.12 0.65 -4.02", "O -0.65 2.77 -3.03", "F -2.61 1.39 -1.71", "F -2.73 -0.93 -0.61", "F -0.72 -3.72 -1.70", "Ti -0.67 -2.62 -3.36", "Ti 3.03 -2.59 -3.35", "Ti -0.65 4.62 -2.32", "Ti 1.23 2.42 -3.39", "O 1.21 4.33 -2.57", "Ti -2.64 -0.52 -2.32"]}, "run_times": ["the ground state of a slab in VASP, in PBEsol and then r²SCAN and then HSE06, with its answer to a field (167 atoms): 5,597 s on 16 vCPUs (Intel Xeon).", "a core hole of a slab in VASP, in PBEsol and then r²SCAN and then HSE06, 4 runs (167 atoms): 3,067 to 4,046 s each on 16 vCPUs (AMD EPYC)."]}